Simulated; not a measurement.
{"formula": "CrTa2F12", "space_group": "P-1", "property": "infrared spectrum", "method": {"name": "r²SCAN+U+rVV10 (U = 1 eV on Cr), from the harmonic vibrations at Γ and the Born charges, with those charges from Berry phases, and with the electronic permittivity in HSE06", "program": "dft", "known_error": "In our tests of r²SCAN on 200 measured infrared and Raman lines of 41 crystals, half of the frequencies were within 1.6% and nine in ten within 7%, soft ones worst, but no intensity was compared with a measurement; none of those tests was on a magnet."}, "notes": ["In our tests HSE06's electronic permittivity was 5% below the measured one in MnO, and 7 to 25% below PBEsol+U's in four oxides.", "By symmetry, the optical modes are 21Ag, seen in Raman spectra alone; and 21Au, seen in infrared spectra alone.", "Only a few kinds of bond are examined in naming a mode's motion, so it may also stretch others.", "The lines are at their harmonic, transverse frequencies. Stability away from Γ wasn't calculated. Intensities are areas, averaged over directions and for a mole of the formula as it's written. A relative one has the largest as 100, and is null where symmetry forbids the line. Only the main shares of the kinetic energy are given.", "The values leave out spin–orbit coupling.", "The remaining notes are on the crystal's structure and ground state.", "In our tests on five chlorides and bromides, the gap in r²SCAN with a U was up to 1.5 eV too narrow. We have tested no fluoride, whose gap may be several eV too narrow.", "r²SCAN+U+rVV10 can choose the wrong magnetic order, or give one to a crystal that really has none."], "caution": "Some of these results are doubtful; see the notes after them.", "values": {"infrared_active_lines": 21, "strongest_line_cm-1": 570, "its_intensity_km_per_mol": 878, "total_intensity_km_per_mol": 4251, "highest_polar_longitudinal_frequency_cm-1": 742, "lines": [{"frequency_cm-1": 56, "symmetry": "Ag", "relative_intensity": null, "raman_active": true, "kinetic_energy": "Ta 59%, F 41%"}, {"frequency_cm-1": 62, "symmetry": "Ag", "relative_intensity": null, "raman_active": true, "kinetic_energy": "Ta 53%, F 47%"}, {"frequency_cm-1": 76, "symmetry": "Ag", "relative_intensity": null, "raman_active": true, "kinetic_energy": "Ta 61%, F 39%"}, {"frequency_cm-1": 84, "symmetry": "Au", "relative_intensity": 0, "raman_active": false, "kinetic_energy": "F 92%"}, {"frequency_cm-1": 91, "symmetry": "Au", "relative_intensity": 0, "raman_active": false, "kinetic_energy": "F 95%"}, {"frequency_cm-1": 106, "symmetry": "Ag", "relative_intensity": null, "raman_active": true, "kinetic_energy": "F 91%"}, {"frequency_cm-1": 111, "symmetry": "Au", "relative_intensity": 1, "raman_active": false, "kinetic_energy": "F 95%"}, {"frequency_cm-1": 119, "symmetry": "Ag", "relative_intensity": null, "raman_active": true, "kinetic_energy": "F 99%"}, {"frequency_cm-1": 131, "symmetry": "Au", "relative_intensity": 4, "raman_active": false, "kinetic_energy": "F 90%"}, {"frequency_cm-1": 132, "symmetry": "Ag", "relative_intensity": null, "raman_active": true, "kinetic_energy": "F 93%"}, {"frequency_cm-1": 154, "symmetry": "Au", "relative_intensity": 4, "raman_active": false, "kinetic_energy": "F 96%"}, {"frequency_cm-1": 155, "symmetry": "Ag", "relative_intensity": null, "raman_active": true, "kinetic_energy": "F 87%"}, {"frequency_cm-1": 165, "symmetry": "Au", "relative_intensity": 8, "raman_active": false, "kinetic_energy": "Cr 62%, F 29%"}, {"frequency_cm-1": 167, "symmetry": "Ag", "relative_intensity": null, "raman_active": true, "kinetic_energy": "F 94%"}, {"frequency_cm-1": 179, "symmetry": "Au", "relative_intensity": 22, "raman_active": false, "kinetic_energy": "F 65%, Cr 23%"}, {"frequency_cm-1": 187, "symmetry": "Au", "relative_intensity": 8, "raman_active": false, "kinetic_energy": "F 79%"}, {"frequency_cm-1": 189, "symmetry": "Ag", "relative_intensity": null, "raman_active": true, "kinetic_energy": "F 94%"}, {"frequency_cm-1": 197, "symmetry": "Au", "relative_intensity": 15, "raman_active": false, "kinetic_energy": "F 79%, Ta 16%"}, {"frequency_cm-1": 205, "symmetry": "Au", "relative_intensity": 21, "raman_active": false, "kinetic_energy": "F 65%, Ta 25%"}, {"frequency_cm-1": 207, "symmetry": "Ag", "relative_intensity": null, "raman_active": true, "kinetic_energy": "F 86%"}, {"frequency_cm-1": 243, "symmetry": "Ag", "relative_intensity": null, "raman_active": true, "kinetic_energy": "F 91%"}, {"frequency_cm-1": 249, "symmetry": "Au", "relative_intensity": 2, "raman_active": false, "kinetic_energy": "F 79%, Cr 16%"}, {"frequency_cm-1": 251, "symmetry": "Ag", "relative_intensity": null, "raman_active": true, "kinetic_energy": "F 88%"}, {"frequency_cm-1": 271, "symmetry": "Au", "relative_intensity": 4, "raman_active": false, "kinetic_energy": "F 73%, Cr 26%"}, {"frequency_cm-1": 283, "symmetry": "Au", "relative_intensity": 2, "raman_active": false, "kinetic_energy": "F 90%"}, {"frequency_cm-1": 289, "symmetry": "Ag", "relative_intensity": null, "raman_active": true, "kinetic_energy": "F 100%"}, {"frequency_cm-1": 307, "symmetry": "Ag", "relative_intensity": null, "raman_active": true, "kinetic_energy": "F 94%"}, {"frequency_cm-1": 316, "symmetry": "Ag", "relative_intensity": null, "raman_active": true, "kinetic_energy": "F 98%"}, {"frequency_cm-1": 348, "symmetry": "Au", "relative_intensity": 7, "raman_active": false, "kinetic_energy": "F 60%, Cr 35%"}, {"frequency_cm-1": 363, "symmetry": "Au", "relative_intensity": 10, "raman_active": false, "kinetic_energy": "F 61%, Cr 34%"}, {"frequency_cm-1": 438, "symmetry": "Ag", "relative_intensity": null, "raman_active": true, "kinetic_energy": "F 97%", "motion": "stretches Ta–F"}, {"frequency_cm-1": 502, "symmetry": "Au", "relative_intensity": 87, "raman_active": false, "kinetic_energy": "F 89%", "motion": "stretches Ta–F"}, {"frequency_cm-1": 518, "symmetry": "Ag", "relative_intensity": null, "raman_active": true, "kinetic_energy": "F 95%", "motion": "stretches Ta–F"}, {"frequency_cm-1": 524, "symmetry": "Au", "relative_intensity": 91, "raman_active": false, "kinetic_energy": "F 90%", "motion": "stretches Ta–F"}, {"frequency_cm-1": 570, "symmetry": "Au", "relative_intensity": 100, "raman_active": false, "kinetic_energy": "F 88%", "motion": "stretches Ta–F"}, {"frequency_cm-1": 617, "symmetry": "Ag", "relative_intensity": null, "raman_active": true, "kinetic_energy": "F 90%", "motion": "stretches Ta–F"}, {"frequency_cm-1": 658, "symmetry": "Au", "relative_intensity": 42, "raman_active": false, "kinetic_energy": "F 92%", "motion": "stretches Ta–F"}, {"frequency_cm-1": 662, "symmetry": "Ag", "relative_intensity": null, "raman_active": true, "kinetic_energy": "F 92%", "motion": "stretches Ta–F"}, {"frequency_cm-1": 676, "symmetry": "Au", "relative_intensity": 44, "raman_active": false, "kinetic_energy": "F 91%", "motion": "stretches Ta–F"}, {"frequency_cm-1": 677, "symmetry": "Ag", "relative_intensity": null, "raman_active": true, "kinetic_energy": "F 91%", "motion": "stretches Ta–F"}, {"frequency_cm-1": 727, "symmetry": "Au", "relative_intensity": 11, "raman_active": false, "kinetic_energy": "F 97%", "motion": "stretches Ta–F"}, {"frequency_cm-1": 733, "symmetry": "Ag", "relative_intensity": null, "raman_active": true, "kinetic_energy": "F 95%", "motion": "stretches Ta–F"}]}, "structure": {"cell": {"a": 4.976, "b": 5.408, "c": 8.774, "alpha": 75.84, "beta": 87.84, "gamma": 63.07}, "sites": [["Cr", "1a", 0, 0, 0], ["Ta", "2i", 0.2239, 0.5175, 0.7232], ["F", "2i", 0.1891, 0.2595, 0.9237], ["F", "2i", 0.191, 0.2542, 0.2793], ["F", "2i", 0.1922, 0.2688, 0.6215], ["F", "2i", 0.2532, 0.7405, 0.8675], ["F", "2i", 0.2884, 0.746, 0.5475], ["F", "2i", 0.3514, 0.7116, 0.2144]], "relaxed_in": "r²SCAN+U+rVV10 (U = 1 eV on Cr)", "starting_structure": "a guess, made by putting other elements into another crystal's structure, and relaxing or resizing it with learned potentials"}, "ground_state": {"method": "r²SCAN+U+rVV10", "program": "dft", "energy_above_hull_meV_per_atom": 0, "magnetic_order": "ferromagnetic", "kind_of_order_is_decided_in_this_method": false}, "notes_on_the_results": {"notes": ["The second strongest line, at 524 cm⁻¹, is 91% as strong as the strongest, so a small error could make them change places.", "The Born charges, as means over directions and each element's atoms, are 2.36 for Cr, 5.24 for Ta and −1.07 for F. A line's dipole needn't follow from the mean Born charges, since their principal values run from −2.30 to −0.51 for F.", "The remaining notes are on the crystal's structure and ground state.", "The lowest calculated mixture of competing phases rests on the fitted energy of Cr, with which that metal's compounds are usually off by 0.1 eV for each of its atoms, and seldom by over 0.3. Alloys and other metal-rich compounds of Cr are left out in r²SCAN+U+rVV10, and one of them might lower the mixture.", "The magnetic order is undecided, since the lowest states are too close to rank with confidence."]}, "run_times": {"this_property": ["r²SCAN+U+rVV10 finite-difference Γ-point phonons with their ground state (15 atoms, 80 k-points, spin-polarised): 9.0 min on 16 vCPUs (Intel Xeon).", "r²SCAN+U+rVV10 single point with Berry-phase polarisation, 46 runs (15 atoms, 144 k-points, spin-polarised): 17 to 55 s each on 16 vCPUs (Intel Xeon), summing to 24 min.", "HSE06 single point (15 atoms, 24 k-points, spin-polarised): 2.5 min on 16 vCPUs (Intel Xeon).", "HSE06 DFPT permittivity and Born charges with their ground state (15 atoms, 24 k-points, further k-points of its own for the field's response, spin-polarised): 6.3 min on 16 vCPUs (Intel Xeon).", "Together these used 11 vCPU-hours."]}}